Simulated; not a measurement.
{"formula": "LiAmCl4", "space_group": "I4_1/a", "property": "effective masses", "method": {"name": "r²SCAN without spin–orbit coupling or phonons, as the bare bands' conductivity masses, averaged over each edge's carriers at 300 K", "program": "The DFT code and BoltzTraP2 26.3.1"}, "notes": ["A carrier's mass is the harmonic mean over directions.", "The distance to the next band is the least at one k-point, among the states within 0.1 eV of the edge.", "A density-of-states mass is that of one band with both spins which would hold as many carriers.", "Spin–orbit coupling splits a degenerate valence top, and can make the holes' density-of-states mass lighter.", "The moments are held in their order, which a real crystal may have lost at 300 K. Another order, even of nearly the same energy, can halve or double a heavy mass.", "In reality an actinide's 5f bands are much changed by spin–orbit coupling and by correlation, which are left out, so the figures for any edge that is made of them are only a rough guide.", "The remaining notes are on the crystal's structure and ground state.", "Nearly all the compounds of Am from which the hull is built are copies of like elements' compounds, so a missing competing phase is likelier than usual.", "A partly filled 5f shell has several states in r²SCAN, and a calculation can end in one that is up to 0.1 eV per atom above the lowest, with another gap and another ranking of the magnetic orders. In our tests against measurement, r²SCAN bound trivalent americium too weakly, by about 0.8 eV for each Am atom, and tetravalent by 0.4. So it can make americium divalent where it really isn't.", "The ground state's moments on americium are the spins alone, without the orbital moments that spin–orbit coupling brings. In trivalent americium, the usual kind, the orbital moment cancels the spin, so americium may really have no moment.", "r²SCAN puts the filled 5f levels of americium too high and the empty ones too low, so the real gap may be much wider than r²SCAN's, as it was by 1.5 to 2 eV in our tests of three dioxides.", "The ground state's two gaps alone don't show whether spin–orbit coupling has inverted the bands.", "With spin–orbit coupling a gap in r²SCAN is usually too narrow, unless the bands are inverted, so it needn't be nearer the real one than the gap without.", "r²SCAN can choose the wrong magnetic order, or give one to a crystal that really has none."], "caution": "Some of these results are doubtful; see the notes after them.", "values": {"electron_mass_mₑ": 20, "electron_masses_by_direction_mₑ": {"in the ab plane": 18, "along c": 26}, "electron_density_of_states_mass_mₑ": 7.3, "effective_density_of_conduction_states_at_300_K_per_cm3": 5e+20, "conduction_bottom_at": "Γ", "distance_to_the_next_conduction_band_of_its_spin_eV": 0.0, "distance_to_the_conduction_bottom_of_the_other_spin_eV": 2.68, "hole_mass_mₑ": 6.8, "hole_masses_by_direction_mₑ": {"in the ab plane": 4.9, "along c": 35}, "hole_density_of_states_mass_mₑ": 6.6, "effective_density_of_valence_states_at_300_K_per_cm3": 4.3e+20, "valence_top_at": "Γ", "distance_to_the_next_valence_band_of_its_spin_eV": 0.0, "distance_to_the_valence_top_of_the_other_spin_eV": 1.01}, "structure": {"origin_choice": 2, "cell": {"a": 6.509, "c": 13.377}, "sites": [["Li", "4a", 0, 0.25, 0.125], ["Am", "4b", 0, 0.25, 0.625], ["Cl", "16f", 0.1738, 0.0243, 0.79]], "relaxed_in": "r²SCAN", "starting_structure": "a guess, made by putting other elements into another crystal's structure, with its cell estimated from like compounds, by learned potentials and a fit to DFT's volumes"}, "ground_state": {"method": "r²SCAN", "program": "dft", "energy_above_hull_meV_per_atom": 0, "magnetic_order": "ferromagnetic", "kind_of_order_is_decided_in_this_method": false}, "notes_on_the_results": {"notes": ["Spin–orbit coupling, which is left out, takes much of r²SCAN's gap, so the real masses may be far from these, and even several times lighter.", "Two bands of one spin meet at the valence top, to within 5 meV.", "The gap of these bands, 0.62 eV, is well under HSE06's, 2.94, so their edges may be other states than the real ones, or have other shapes.", "The remaining notes are on the crystal's structure and ground state.", "The magnetic order is undecided, since the lowest states are too close to rank with confidence.", "The gap depends on the order: in r²SCAN and on the same k-points, another state, with opposed spins and no net moment, has a gap that is 0.18 eV wider."], "on_the_method": {"known_error": "We have no test on magnets or on bands as narrow as its electrons' and holes', whose masses depend strongly on the functional, and whose real carriers often hop as small polarons."}}, "run_times": {"this_property": ["r²SCAN single point with band energies, 5 runs (12 atoms, 128 k-points, spin-polarised): from 21 s (bands at 18 k-points) to 76 s (bands at 320 k-points) on 16 vCPUs (Intel Xeon), summing to 4.0 min.", "r²SCAN single point with band energies (12 atoms, 128 k-points, bands at 1 k-point, spin-polarised): 1.7 min on 4 vCPUs (Intel Xeon).", "BoltzTraP2, band interpolation and Boltzmann transport (12 atoms, 8 bands, 161 irreducible k-points): 7 s on 4 vCPUs (AMD EPYC).", "Together these used 72 vCPU-minutes."]}}